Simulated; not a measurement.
{"title": "SiH₃CH₃(g) → SiH₂CH₃* + H*, at the two atoms of one dimer (bare Si and bare Si) on Si(001)-2×1, with one Ge atom in the nearest like top site that isn't bonded to the site", "sort": "dissociative adsorption", "process": "epitaxy on Si from the vapour, or its doping, pretreatment or contamination", "equation": "SiH₃CH₃(g) → SiH₂CH₃* + H*", "surface": "Si(001)-2×1, with one Ge atom in the nearest like top site that isn't bonded to the site: rows of dimers, eight to a cell. It is clean. The site is the two atoms of one dimer (Si and Si), which are bare. In the equation, * marks a group on the surface.", "molecules": ["methylsilane"], "series": [{"series": "dissociative adsorption, as a guest atom changes (reaction: SiH₃CH₃(g) → SiH₂CH₃* + H*; crystal: Si; face: (001)-2×1; cover of the other sites: none; at the two atoms of one dimer (bare Si and bare Si))", "what_changes": "a guest atom", "here": "with one Ge atom in the nearest like top site that isn't bonded to the site"}, {"series": "dissociative adsorption, as the reaction changes (crystal: Si; face: (001)-2×1; cover of the other sites: none; a guest atom: with one Ge atom in the nearest like top site that isn't bonded to the site; at the two atoms of one dimer (bare Si and bare Si))", "what_changes": "the reaction", "here": "SiH₃CH₃(g) → SiH₂CH₃* + H*"}], "method": {"slab": "The slab has 7 atomic layers, and was built at the bulk's r²SCAN+rVV10 lattice constants. Its lowest two layers are held, as is the underside's ending of H. The top's reconstruction and cover were chosen, and weren't tested against others. For this record DFT relaxed all but the 64 held atoms of the slab's 144 (GeSi₁₁₁H₃₂), in a periodic cell of 15.37 by 15.37 Å at 90° (2.36 nm²) that is 27.5 Å high.", "dft": "Plane-wave PAW DFT in our DFT code, with a cutoff of 510 eV (around which the plane waves fade out), the single k-point (0.25, 0.25), Gaussian smearing of 0.02 eV and a dipole correction. Each gas is one molecule in a box, at the same cutoff. Structures were converged on r²SCAN+rVV10's own forces, to 0.03 eV/Å unless a doubt says otherwise, by our optimiser, in which a learned potential only chooses the next point. Each energy is then a single point with a search for lower electronic states, magnetic ones included. The values in HSE06-D3(BJ), rev-vdW-DF2 and RPBE are such single points on r²SCAN+rVV10's structures, and not those methods' own minima or saddles. RPBE has no dispersion term, so can put a state that dispersion binds, as it does a large adsorbed molecule, far too high.", "search": "Paths were searched with the potential PET-MAD (PET-MAD-S 1.6, learned from r²SCAN without spin), with D3(BJ) added. From 2 choices of reacting atoms it relaxed 219 poses with the bonds half made, tried to climb from 35 of them to saddles, and drove the bonds from 36 other starts, and found 22 paths, repeats included. Some of those tries were on this slab with its other bare atoms of group IV capped by H, since the potential can let them catch the fragments. A saddle from there was only a first guess on the bare slab. 3 of the lowest paths were then tried in DFT. The record gives one that runs downhill from the gas if there is one, and otherwise the lowest, preferring those without side reactions. Each saddle has a negative curvature in DFT, and was followed down on both sides. A lower path, or another reaction altogether, may exist. Any barrier between the gas and the path's start wasn't searched for in DFT.", "zero_point_terms": "They are harmonic, from the vibrations of 14 atoms at and around the reacting bonds, with all the others held. Each is for r²SCAN+rVV10's own states, and needn't suit a method whose value is between others. ", "warnings": "The optimiser's points go through the program's interface for dynamics, which can warn of a trajectory's energy whenever the search jumps to an unrelated structure. A real change of electronic state at a given structure shows against its single point, and is then listed as a doubt."}, "known_errors": ["This sort of step missed our check against measurements. Against 3 measured activation energies of hydrides' and HCl's sticking on Si(001) and Ge(001), with zero-point terms added and the lowest of our mechanisms for each, r²SCAN+rVV10 was off by 0.33 eV on average (98% of their mean size), and too low in each. On the same structures the error was 0.26 eV (77%) in HSE06-D3(BJ), 0.21 eV (62%) in rev-vdW-DF2, 0.19 eV (57%) in RPBE. An apparent activation energy of sticking is only a rough measure of the saddle's energy from the gas.", "In 94 random steps of this kind, a second search with two to four times the tries found a path more than 0.1 eV lower, or one with no barrier, in 6, where barriers averaged 1.0 eV. Six slower ones hadn't ended, and neither search can find a mechanism that wasn't among its routes.", "On our structures, mostly of non-metals, VASP's single points repeated 133 of r²SCAN+rVV10's barriers to 0.008 eV on average (1% of their mean size), and 159 reaction energies to 0.012 eV (1%). A finer k-mesh moved such values by under 0.01 eV on average (under 1%), and by 0.17 eV at most.", "Energies are electronic ones, extrapolated to no smearing, with no zero-point, thermal or entropy terms and no spin–orbit coupling. They hold for this slab and coverage, and the slab's size wasn't varied for this case."], "reacting_bonds": {"site_and_mechanism": "SiH₂CH₃ goes to a surface Si atom and H to the other", "bonds_to_form": ["Si145–Si12", "H150–Si11"], "bonds_to_break": ["Si145–H150"]}, "outcome": "One saddle was found on the path.", "values": [{"quantity": "barrier", "definition": "The energy of the saddle less that of the adsorbed complex. The path itself starts 0.10 eV above the latter, and no barrier between those two was calculated.", "eV": {"r²SCAN+rVV10": 0.36, "HSE06-D3(BJ)": 0.4, "rev-vdW-DF2": 0.42, "RPBE": 0.25}, "agreement": "The slab's 3 methods with dispersion span 0.06 eV, or 17% of r²SCAN+rVV10's value.", "zero_point_term_to_add_eV": {"r²SCAN+rVV10": -0.02}}, {"quantity": "saddle's energy from the gas", "definition": "The energy of the saddle less that of the reactants apart. It's negative where the saddle lies below the gas's level.", "eV": {"r²SCAN+rVV10": -0.3, "HSE06-D3(BJ)": -0.38, "rev-vdW-DF2": -0.18, "RPBE": 0.29}, "agreement": "The slab's 3 methods with dispersion agree on the sign, and span 0.20 eV, or 67% of r²SCAN+rVV10's value. RPBE, without dispersion, has the opposite sign to r²SCAN+rVV10.", "zero_point_term_to_add_eV": {"r²SCAN+rVV10": 0.01}}, {"quantity": "reverse barrier", "definition": "The energy of the saddle less that of the path's end.", "eV": {"r²SCAN+rVV10": 2.02, "HSE06-D3(BJ)": 2.02, "rev-vdW-DF2": 1.92, "RPBE": 1.92}, "agreement": "The slab's 3 methods with dispersion span 0.10 eV, or 5% of r²SCAN+rVV10's value.", "zero_point_term_to_add_eV": {"r²SCAN+rVV10": -0.04}}, {"quantity": "largest rise", "definition": "Each method's own largest rise from one state to a later one, between the reactants and the products, among the states that it calculated. In r²SCAN+rVV10 it's from the adsorbed complex to the saddle.", "eV": {"r²SCAN+rVV10": 0.36, "HSE06-D3(BJ)": 0.4, "rev-vdW-DF2": 0.42, "RPBE": 0.29}, "agreement": "The slab's 3 methods with dispersion span 0.06 eV, or 17% of r²SCAN+rVV10's value.", "zero_point_term_to_add_eV": {"r²SCAN+rVV10": -0.02}}, {"quantity": "adsorption energy", "definition": "The energy of the adsorbed complex less that of the reactants apart. It's negative where the gas binds, before it reacts. Only places near the reacting sites were searched.", "eV": {"r²SCAN+rVV10": -0.66, "HSE06-D3(BJ)": -0.77, "rev-vdW-DF2": -0.59, "RPBE": 0.04}, "agreement": "The slab's 3 methods with dispersion agree on the sign, and span 0.18 eV, or 27% of r²SCAN+rVV10's value. RPBE, without dispersion, has the opposite sign to r²SCAN+rVV10.", "zero_point_term_to_add_eV": {"r²SCAN+rVV10": 0.03}}, {"quantity": "reaction energy", "definition": "The energy of the path's end less that of the reactants apart. It's negative where the step releases energy. The product is the minimum in which this path ends, and may not be the lowest.", "eV": {"r²SCAN+rVV10": -2.32, "HSE06-D3(BJ)": -2.4, "rev-vdW-DF2": -2.1, "RPBE": -1.63}, "agreement": "The slab's 3 methods with dispersion agree on the sign, and span 0.30 eV, or 13% of r²SCAN+rVV10's value. RPBE, without dispersion, has the same sign as r²SCAN+rVV10.", "zero_point_term_to_add_eV": {"r²SCAN+rVV10": 0.04}}], "rate_constants": {"about": "log₁₀ of rates in s⁻¹ over one saddle at one site, by harmonic transition-state theory. Each takes its method's energies, and r²SCAN+rVV10's quantum vibrations of the atoms that the zero-point terms cover, with those under 50 cm⁻¹ raised to that. The spread is that of the methods with dispersion. It isn't the whole error, since tunnelling, other paths, anharmonic motion and the other atoms' entropy are left out. None is given where a barrier is too low for the theory, or from a molecule that the method binds by under 3kT. They haven't been checked against measurements, and aren't rates of growth or etching.", "tables": [{"of": "From the gas over the saddle. It's for a free site and an ideal gas at 1 Torr, and holds while adsorbed molecules mostly desorb again. None is given where they would mostly fill the site.", "rates": [{"celsius": 400, "log10_per_second": {"r²SCAN+rVV10": 3.7, "HSE06-D3(BJ)": 4.2, "rev-vdW-DF2": 2.7, "RPBE": -0.8}, "spread_in_decades": 1.5}, {"celsius": 600, "log10_per_second": {"r²SCAN+rVV10": 3.3, "HSE06-D3(BJ)": 3.7, "rev-vdW-DF2": 2.6, "RPBE": -0.1}, "spread_in_decades": 1.1}, {"celsius": 800, "log10_per_second": {"r²SCAN+rVV10": 3.1, "HSE06-D3(BJ)": 3.5, "rev-vdW-DF2": 2.5, "RPBE": 0.4}, "spread_in_decades": 1.0}, {"celsius": 1000, "log10_per_second": {"r²SCAN+rVV10": 3.0, "HSE06-D3(BJ)": 3.3, "rev-vdW-DF2": 2.5, "RPBE": 0.7}, "spread_in_decades": 0.8}]}, {"of": "From the adsorbed complex over the saddle. The molecule can desorb instead, so this doesn't rank gases by how readily they react. ", "rates": [{"celsius": 400, "log10_per_second": {"r²SCAN+rVV10": 9.8, "HSE06-D3(BJ)": 9.6, "rev-vdW-DF2": 9.4, "RPBE": null}, "spread_in_decades": 0.4}, {"celsius": 600, "log10_per_second": {"r²SCAN+rVV10": 10.4, "HSE06-D3(BJ)": 10.2, "rev-vdW-DF2": 10.1, "RPBE": null}, "spread_in_decades": 0.3}, {"celsius": 800, "log10_per_second": {"r²SCAN+rVV10": 10.8, "HSE06-D3(BJ)": 10.6, "rev-vdW-DF2": 10.5, "RPBE": null}, "spread_in_decades": 0.3}, {"celsius": 1000, "log10_per_second": {"r²SCAN+rVV10": 11.1, "HSE06-D3(BJ)": 10.9, "rev-vdW-DF2": 10.8, "RPBE": null}, "spread_in_decades": 0.3}]}, {"of": "Backwards from the path's end over the saddle.", "rates": [{"celsius": 400, "log10_per_second": {"r²SCAN+rVV10": -2.2, "HSE06-D3(BJ)": -2.2, "rev-vdW-DF2": -1.5, "RPBE": -1.5}, "spread_in_decades": 0.7}, {"celsius": 600, "log10_per_second": {"r²SCAN+rVV10": 1.2, "HSE06-D3(BJ)": 1.2, "rev-vdW-DF2": 1.8, "RPBE": 1.8}, "spread_in_decades": 0.6}, {"celsius": 800, "log10_per_second": {"r²SCAN+rVV10": 3.4, "HSE06-D3(BJ)": 3.4, "rev-vdW-DF2": 3.8, "RPBE": 3.8}, "spread_in_decades": 0.4}, {"celsius": 1000, "log10_per_second": {"r²SCAN+rVV10": 4.9, "HSE06-D3(BJ)": 4.9, "rev-vdW-DF2": 5.2, "RPBE": 5.2}, "spread_in_decades": 0.3}]}]}, "notes": ["HSE06-D3(BJ)'s values are less sure, since the program warned of the surface before the step, the saddle, the path's end and the adsorbed complex (dispersion reference change)."], "states": {"about": "All of these are r²SCAN+rVV10's, unless a key names another method. An atom's number is its place in the cell, and a bonded neighbour is any atom within about 1.3 times the sum of the covalent radii, which at a saddle can be a mere contact. Energies count from the surface before the step, with any arriving gas far away. An imaginary wavenumber is from DFT's curvature along a direction that the optimiser's model gave, so its size is a lower limit. Stiff vibrations are the harmonic ones above 1300 cm⁻¹, of the atoms around the reacting bonds alone. Bader's charges are left out where their basins were doubtful, and on a slab with covalent bonds between like atoms, where their signs can mislead. Löwdin's are on another scale, and are too positive by the electrons that their orbitals miss, as their mean shows. A slab's gap and edges are those of the whole thin slab at its k-points, surface states and underside included, so they aren't the material's own. Those points omit Γ, so they can overstate even the slab's gap, and serve only to compare states. Where a molecule has no bound empty level, its LUMO is a state of its box. The dipole is the whole cell's, and is positive where its positive end is on top.", "in_order": [{"state": "the surface before the step", "is": "a minimum", "bonded_neighbours_Å": {"Si11": "Si23 2.32, Si27 2.33, Si12 2.34", "Si12": "Si11 2.34, Si28 2.39, Si24 2.39"}, "loewdin_charges_e": {"Si11": 0.24, "Si12": -0.13, "mean of all atoms": 0.04}, "gap_eV": {"r²SCAN+rVV10": 0.59, "HSE06-D3(BJ)": 0.97}, "band_edges_from_the_vacuum_eV": {"r²SCAN+rVV10": {"highest_filled": -5.33, "lowest_empty": -4.74}, "HSE06-D3(BJ)": {"highest_filled": -5.49, "lowest_empty": -4.53}}, "dipole_e_Å": -0.3}, {"state": "the arriving gas", "is": "a molecule of SiCH₆", "lengths_Å": {"Si145–H150": 1.48}, "stiff_vibrations_per_cm": [1457, 1458, 2216, 2217, 2221, 3039, 3117, 3118], "bonded_neighbours_Å": {"Si145": "H152 1.48, H151 1.48, H150 1.48, C146 1.87", "H150": "Si145 1.48"}, "loewdin_charges_e": {"Si145": 0.74, "H150": -0.1, "mean of all atoms": 0.04}, "homo_lumo_gap_eV": {"r²SCAN+rVV10": 8.06, "HSE06-D3(BJ)": 8.33}}, {"state": "the adsorbed complex", "is": "a minimum off the path, the lowest that was found with the gas whole, which may lie at another site", "energy_eV": -0.66, "lengths_Å": {"Si145–H150": 1.57, "H150–Si8": 1.74, "Si145–Si8": 3.08}, "stiff_vibrations_per_cm": [1430, 1432, 1840, 2240, 2264, 3026, 3107, 3120], "bonded_neighbours_Å": {"Si8": "H150 1.74, Si24 2.35, Si20 2.35, Ge7 2.49", "Si145": "H152 1.48, H151 1.48, H150 1.57, C146 1.85", "H150": "Si145 1.57, Si8 1.74"}, "loewdin_charges_e": {"Si8": 0.25, "Si145": 0.86, "H150": -0.1, "mean of all atoms": 0.04}, "gap_eV": {"r²SCAN+rVV10": 0.62, "HSE06-D3(BJ)": 1.0}, "dipole_e_Å": 0.13, "other_bonds_since_the_reactants": "Si8–H150 formed"}, {"state": "the path's start", "is": "a minimum", "energy_eV": -0.56, "lengths_Å": {"Si145–Si12": 3.78, "H150–Si11": 1.75, "Si145–H150": 1.56}}, {"state": "the saddle", "is": "a saddle", "energy_eV": -0.3, "lengths_Å": {"Si145–Si12": 2.79, "H150–Si11": 1.59, "Si145–H150": 1.75}, "angles_deg": {"H150–Si145–Si12": 80, "Si145–H150–Si11": 116}, "imaginary_wavenumber_per_cm": 146, "stiff_vibrations_per_cm": [1433, 1448, 1748, 2124, 2200, 3015, 3093, 3131], "bonded_neighbours_Å": {"Si11": "H150 1.59, Si23 2.35, Si27 2.36, Si12 2.39, Si145 2.84", "Si12": "Si28 2.37, Si24 2.37, Si11 2.39, Si145 2.79", "Si145": "H151 1.48, H152 1.50, H150 1.75, C146 1.86, Si12 2.79, Si11 2.84", "H150": "Si11 1.59, Si145 1.75"}, "loewdin_charges_e": {"Si11": 0.21, "Si12": -0.18, "Si145": 0.81, "H150": -0.05, "mean of all atoms": 0.04}, "gap_eV": {"r²SCAN+rVV10": 0.63, "HSE06-D3(BJ)": 1.01}, "dipole_e_Å": 0.05}, {"state": "the path's end", "is": "a minimum", "energy_eV": -2.32, "lengths_Å": {"Si145–Si12": 2.34, "H150–Si11": 1.49, "Si145–H150": 4.07}, "stiff_vibrations_per_cm": [1448, 1450, 2153, 2165, 2195, 3019, 3100, 3110], "bonded_neighbours_Å": {"Si11": "H150 1.49, Si23 2.36, Si27 2.36, Si12 2.41", "Si12": "Si145 2.34, Si24 2.36, Si28 2.36, Si11 2.41", "Si145": "H152 1.49, H151 1.49, C146 1.87, Si12 2.34", "H150": "Si11 1.49"}, "loewdin_charges_e": {"Si11": 0.16, "Si12": 0.01, "Si145": 0.62, "H150": -0.04, "mean of all atoms": 0.04}, "gap_eV": {"r²SCAN+rVV10": 0.65, "HSE06-D3(BJ)": 1.03}, "dipole_e_Å": -0.1}]}, "structures": {"about": "Positions in Å of the reacting groups and the atoms that hold them, with the vacuum along +z. The slab is periodic in its plane, so two bonded atoms may be printed a cell apart. The minima and saddles are r²SCAN+rVV10's.", "the path's start": "Si11 8.60 7.69 14.69; Si12 10.92 7.68 15.29; Si23 7.80 5.67 13.79; Si24 11.43 5.87 13.80; Si27 7.81 9.71 13.77; Si28 11.42 9.49 13.80; Si145 8.02 7.51 17.70; C146 8.87 8.99 18.41; H147 8.94 8.88 19.49; H148 9.88 9.08 18.00; H149 8.32 9.90 18.19; H150 7.71 7.77 16.19; H151 8.78 6.24 17.75; H152 6.63 7.32 18.19", "the saddle": "Si11 8.51 7.68 14.73; Si12 10.87 7.69 15.15; Si23 7.80 5.65 13.79; Si24 11.43 5.83 13.79; Si27 7.81 9.72 13.78; Si28 11.43 9.54 13.78; Si145 9.30 7.46 17.45; C146 10.11 8.96 18.19; H147 9.85 9.02 19.25; H148 11.19 8.93 18.07; H149 9.74 9.87 17.71; H150 8.04 7.69 16.26; H151 9.93 6.12 17.49; H152 8.03 7.27 18.24", "the path's end": "Si11 8.36 7.69 14.98; Si12 10.77 7.68 15.01; Si23 7.80 5.71 13.81; Si24 11.43 5.79 13.74; Si27 7.81 9.66 13.80; Si28 11.42 9.56 13.73; Si145 11.87 7.77 17.07; C146 11.77 9.48 17.81; H147 12.26 9.51 18.79; H148 12.27 10.20 17.17; H149 10.73 9.80 17.94; H150 7.86 7.69 16.38; H151 13.29 7.40 16.81; H152 11.30 6.74 17.98"}, "run_times": ["relaxations with the learned potential PET-MAD and D3(BJ) (144 atoms): 27 s on 8 vCPUs (Intel Xeon).", "r²SCAN+rVV10 relaxation in our DFT code, with the learned potential PET-MAD choosing the steps, 6 runs (144 to 152 atoms): 50 to 188 s each on 16 vCPUs (AMD EPYC).", "r²SCAN+rVV10 single point in our DFT code, with a search for lower electronic states, 9 runs (144 to 152 atoms): 141 to 207 s each on 16 vCPUs (AMD EPYC).", "search for the step's paths with the learned potential PET-MAD and D3(BJ), 2 runs (152 to 166 atoms): 2,311 to 6,455 s each on 16 vCPUs (AMD EPYC).", "r²SCAN+rVV10 relaxation of a molecule in our DFT code, with the learned potential PET-MAD choosing the steps (8 atoms): 19 s on 8 vCPUs (AMD EPYC).", "r²SCAN+rVV10 single point of a molecule in our DFT code, with a search for lower electronic states (8 atoms): 18 s on 8 vCPUs (AMD EPYC).", "r²SCAN+rVV10 search for saddles and their ends in our DFT code, with the learned potential PET-MAD choosing the steps (152 atoms): 1,426 s on 16 vCPUs (Intel Xeon).", "rev-vdW-DF2 single point of a molecule in our DFT code, with a search for lower electronic states (8 atoms): 14 s on 8 vCPUs (AMD EPYC).", "RPBE single point of a molecule in our DFT code, with a search for lower electronic states (8 atoms): 9 s on 8 vCPUs (AMD EPYC).", "HSE06-D3(BJ) single point of a molecule in our DFT code, with a search for lower electronic states (8 atoms): 14 s on 8 vCPUs (AMD EPYC).", "rev-vdW-DF2 single point in our DFT code, with a search for lower electronic states (144 atoms): 64 s on 16 vCPUs (AMD EPYC).", "RPBE single point in our DFT code, with a search for lower electronic states (144 atoms): 73 s on 16 vCPUs (AMD EPYC).", "HSE06-D3(BJ) single point in our DFT code, with a search for lower electronic states (144 atoms): 20 s on one H200.", "rev-vdW-DF2 single points on 3 structures in our DFT code, with a search for lower electronic states (152 atoms): 313 s on 16 vCPUs (AMD EPYC).", "RPBE single points on 3 structures in our DFT code, with a search for lower electronic states (152 atoms): 205 s on 16 vCPUs (AMD EPYC).", "HSE06-D3(BJ) single points on 3 structures in our DFT code, with a search for lower electronic states (152 atoms): 61 s on one H200.", "r²SCAN+rVV10 force constants by finite differences in our DFT code, 4 runs (144 to 152 atoms): 706 to 1,223 s each on 16 vCPUs (AMD EPYC, Intel Xeon).", "r²SCAN+rVV10 force constants by finite differences in our DFT code (8 atoms): 98 s on 8 vCPUs (AMD EPYC)."]}